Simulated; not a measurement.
{"formula": "HgSe", "space_group": "P3_221", "property": "point defect", "of": {"defect": "In on Hg's site"}, "method": {"name": "DD-RSH-CAM supercell at one k-point, with the atoms held where r²SCAN+rVV10 left them after a search in PBEsol, and corrected for its size", "program": "VASP 6.6.1, with our DFT code for the band gap and the permittivities, and pydefect 0.10.1 for the correction", "known_error": "Seventeen donors' levels were 0.19 eV from measured ones on average, but the six deeper than 0.1 eV were 0.4 off and the worst 1.7."}, "notes": ["Charges from +1 to −1 were calculated, in a supercell of 54 atoms whose images lie 12.3 Å apart. There, at one mean-value k-point, away from Γ, VASP relaxed ten defect structures with PBEsol, and then, with r²SCAN+rVV10, the best at each charge that the defect held. A relaxation stops, often at its first step in the second functional, once it is predicted to gain under 4 meV more in the first or 8 meV in the second, and that gain is counted. One that runs out of steps may have up to 50 meV left. The size correction (after Kumagai and Oba) uses a static permittivity of 20 to 29 by axis.", "Only the nearest neighbours are listed, so longer bonds may be left out.", "A shallow level's depth isn't the hybrid's own, since the model takes its mass and permittivity from the study in r²SCAN.", "The remaining notes are on the crystal's structure and ground state.", "Without spin–orbit coupling, a narrow gap in r²SCAN+rVV10 of a compound of Sb, Te, Hg or Tl can be too wide as well as too narrow."], "caution": "Some of these results are doubtful; see the notes after them.", "structure": {"cell": {"a": 4.299, "c": 9.793}, "sites": [["Hg", "3a", 0.3041, 0, "2/3"], ["Se", "3b", 0.4857, 0, "1/6"]], "relaxed_in": "r²SCAN+rVV10", "starting_structure": "a calculated one from the Materials Project"}, "values": {"host_band_gap_eV": 1.48, "stable_charges": [1, 0], "further_charges_may_be_stable": true, "transition_levels": [{"charges": "+1/0", "above_valence_band_eV": 1.47, "below_conduction_band_eV": 0.01, "kind": "shallow donor"}]}, "ground_state": {"method": "r²SCAN+rVV10", "program": "our DFT code", "energy_above_hull_meV_per_atom": 0, "magnetic_order": "none"}, "notes_on_the_results": {"notes": ["VASP then ran DD-RSH-CAM on two of the defect's structures and on the perfect cell, with the atoms held. Those are the states that were stable in r²SCAN or might become so, and the hybrid hasn't tested any other charge. The valence-band top is the perfect cell's highest level, moved by r²SCAN's step from its k-point to the true top, and the gap of 1.5 eV is DD-RSH-CAM's by our DFT code. These values leave out spin–orbit coupling, which narrows the ground state's gap by 0.02 eV. DD-RSH-CAM's share of exact exchange falls from 100% at short range to 10% at long range, which is the inverse of the crystal's electronic permittivity, and is half way between at 0.4 Å.", "As the Fermi level rises through the gap, the defect's charge goes from +1 to 0. (+1/0) is shallow: no deeper state of its electron was found, and a hydrogen-like model with a calculated band mass of 0.57 free-electron masses binds it by roughly 0.015 eV. No negative state was found to be stable in the gap.", "Counting from the valence-band top, the study from r²SCAN+rVV10's energies, in HSE06's gap of 1.4 eV, has (+1/0) shallow, about 0.015 eV from the conduction-band bottom by a hydrogen-like model.", "At a charge of +1, it has 4 Se at 2.58 to 2.73 Å, where Hg had 2 Se at 2.52 Å, and lies 0.3 Å off the site.", "In DD-RSH-CAM some of the charge is in a band at a charge of 0, so that state is left out.", "At a charge of −1 the extra electrons spread widely from each of the search's usual starting structures that settled in PBEsol, whose conduction band lies too low. So four distorted starting structures were relaxed again at a k-point where that band lies 0.48 eV higher. None gave a settled structure with those electrons localised in the gap. A DX centre isn't ruled out.", "These further numbers aren't settled. A state at a charge of 0 isn't counted, since some of the charge is in a band. If it is counted, then by DD-RSH-CAM's own states, at +1 and 0, (+1/0) lies 0.21 eV inside the conduction band. The energy of so spread an electron depends on the cell. At its one k-point, the perfect crystal's lowest empty level lies 0.55 eV above the conduction-band bottom, and the electron gains up to 0.16 eV by exchange with itself."]}, "run_times": {"this_property": ["Our DFT code, r²SCAN DFPT permittivity and Born charges with their ground state (6 atoms, 196 k-points, further k-points of its own for the field's response): 83 s on 4 vCPUs (Intel Xeon 6975P-C).", "Our DFT code, RPA@r²SCAN dielectric matrix at one q-point with its ground state (6 atoms, 4 k-points, 654 empty bands, 150 eV screening cutoff): 9 s on 16 vCPUs (AMD EPYC).", "Our DFT code, DD-RSH-CAM single point (6 atoms, 144 k-points): 43 s on 16 vCPUs (AMD EPYC).", "Our DFT code, DD-RSH-CAM's screened stand-in single point with band energies (6 atoms, 144 k-points, bands at 2 k-points): 75 s on 16 vCPUs (AMD EPYC).", "Our DFT code, r²SCAN single point, 2 runs (6 atoms): 6 s (81 k-points) and 8 s (243 k-points) on 4 vCPUs.", "Our DFT code, r²SCAN single point with band energies, 5 runs (6 atoms): from 3 s (81 k-points, bands at 19 k-points) to 16 s (81 k-points, bands at 69 k-points) on 4 vCPUs, summing to 39 s.", "Our DFT code, HSE06 single point with band energies (6 atoms, 144 k-points, bands at 2 k-points): 47 s on 16 vCPUs (AMD EPYC).", "Our DFT code, r²SCAN DFPT Γ-point phonons, permittivity and Born charges with their ground state (6 atoms, 196 k-points, further k-points of its own for the field's response): 79 s on 4 vCPUs (AMD EPYC 9R45).", "pydefect, finite-size charge corrections, 10 runs: 2 to 3 s each on 4 vCPUs (Intel Xeon), summing to 22 s.", "Its runs, timed or not, include those on the perfect crystal, and the semilocal search for the defect's structures."]}}